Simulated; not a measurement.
{"formula": "MgSiP2", "space_group": "I-42d", "property": "the gap, split-off energies, and Rashba and valley splittings of an insulator", "method": {"name": "a study of the band edges with spin–orbit coupling, starting from the crystal as relaxed in r²SCAN", "program": "dft", "settings": {"functional": "r2SCAN"}, "run_in": "r²SCAN with spin–orbit coupling", "as_run": ["The DFT code calculated the crystal again in r²SCAN with spin–orbit coupling, self-consistently and with no atom moved."], "in_general": "The DFT code finds the band edges self-consistently with spin–orbit coupling, on the ground state's structure. A Rashba or other linear coefficient is half the slope at which the spins' branches part, from where time reversal joins them. In r²SCAN, split-off energies lie typically 5% under the measurements in Carrier and Wei (arXiv:cond-mat/0403409). One giant Rashba splitting matches Sakano's photoemission (arXiv:1205.3005). The gaps are too narrow. The DFT code gives the levels and spins. Our own scripts take their differences and slopes, and take the crystal field out of a split-off energy by Hopfield's model."}, "notes": ["The DFT code calculated the crystal again in r²SCAN with spin–orbit coupling, self-consistently and with no atom moved."], "structure": {"cell": {"a": 5.721, "c": 10.195}, "sites": [["Mg", "4a", 0, 0, 0], ["Si", "4b", 0, 0, 0.5], ["P", "8d", 0.2927, 0.25, 0.125]], "relaxed_in": "r²SCAN", "starting_structure": "a calculated one from the Open Quantum Materials Database"}, "values": {"band_gap_with_spin–orbit_coupling_in_r²SCAN_in_eV": 1.62, "split-off_energy_of_the_valence_edge_in_r²SCAN_in_eV": null, "spin_splitting_at_the_valence_edge_in_r²SCAN_in_meV": 0, "linear_coefficient_of_the_valence_edge's_spin_splitting_in_r²SCAN_in_eV_Å": 0.04, "share_of_Rashba's_pattern_in_the_valence_edge's_spins_in_r²SCAN_in_%": 0, "share_of_the_valence_edge's_spins_on_one_axis_in_r²SCAN_in_%": null, "overall_share_of_the_valence_edge's_spins_on_one_axis_in_r²SCAN_in_%": null, "split-off_energy_of_the_conduction_edge_in_r²SCAN_in_eV": null, "spin_splitting_at_the_conduction_edge_in_r²SCAN_in_meV": 0, "linear_coefficient_of_the_conduction_edge's_spin_splitting_in_r²SCAN_in_eV_Å": 0.01, "share_of_Rashba's_pattern_in_the_conduction_edge's_spins_in_r²SCAN_in_%": 0, "share_of_the_conduction_edge's_spins_on_one_axis_in_r²SCAN_in_%": null, "overall_share_of_the_conduction_edge's_spins_on_one_axis_in_r²SCAN_in_%": null, "valley_splitting_of_the_valence_edge_in_r²SCAN_in_meV": 0}, "notes_on_the_results": {"notes": ["Band gap with the coupling: 1.62 eV, direct, at Γ, against 1.62 eV without it.", "Without the coupling, the valence edge at Γ has three levels within 292 meV. With it, the second pair of levels there lies 276 meV lower than the first, and the third 316 meV lower. The closest fit to one threefold level has a split-off energy of 56 meV. That doesn't count as a value, since unrelated levels can fit an energy so far under their spread by chance.", "Without the coupling, the conduction edge isn't a threefold level that lies clear of the other bands, so it gets no split-off energy.", "Spins at the valence edge: the band's two branches lie within 1 meV of each other. Near Γ they have no splitting that is linear in k, or one with a coefficient under 0.05 eV Å.", "Spins at the conduction edge: the band's two branches lie within 1 meV of each other. Near Γ they have no splitting that is linear in k, or one with a coefficient under 0.05 eV Å."]}, "run_times": {"this_calculation": ["r²SCAN+SOC single point with band energies (8 atoms, 75 k-points, with a search for the band edges over many further k-points): 23 s on 16 vCPUs (AMD EPYC)."]}}